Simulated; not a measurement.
{"formula": "Sc6As2PSe3", "space_group": "C2/m", "property": "plasma frequency and Fermi velocity", "method": {"name": "r²SCAN", "program": "The DFT code and BoltzTraP2 26.3.1", "known_error": "In our tests on 28 metals, its plasma frequencies missed the measured ones by 13% in the median and were mostly too high, most of all in the magnets Fe and FeSn, at 1.7 and 2.6 times the measured."}, "notes": ["BoltzTraP2 interpolated the bands from 15806 irreducible k-points. The sums over the Fermi surface are at 300 K, without spin–orbit coupling. The plasma frequency is Drude's, unscreened. All electrons are taken to have one mean free path λ, which isn't calculated. Correlations that make electrons heavier are left out."], "structure": {"cell": {"a": 16.838, "b": 3.836, "c": 7.736, "beta": 103.83}, "sites": [["Sc", "4i", 0.1588, 0, 0.0866], ["Sc", "4i", 0.1686, 0, 0.5745], ["Sc", "4i", 0.4978, 0, 0.7688], ["As", "4i", 0.3333, 0, 0.6673], ["P", "2a", 0, 0, 0], ["Se", "2c", 0, 0, 0.5], ["Se", "4i", 0.3323, 0, 0.1669]], "relaxed_in": "r²SCAN", "starting_structure": "a calculated one from the Alexandria database"}, "values": {"plasma_frequency_eV": 3.71, "rms_fermi_velocity_1e5_m_per_s": 5.15, "resistivity_times_mean_free_path_1e-16_ohm_m2": 19.4, "lowest_plasma_frequency_eV": 3.09, "highest_plasma_frequency_eV": 4.03, "resistivity_times_mean_free_path_along_best_axis_1e-16_ohm_m2": 17.0, "resistivity_times_mean_free_path_along_worst_axis_1e-16_ohm_m2": 26.7}, "ground_state": {"method": "r²SCAN", "program": "dft", "energy_above_hull_meV_per_atom": 8, "magnetic_order": "none"}, "notes_on_the_results": {"notes": ["The plasma frequency is 4.03 eV along b, 3.93 at 13° from the normal to the bc plane and 3.09 at 13° from c, with a root mean square of 3.71. On their own k-mesh, these sums have 0.40 states per eV and atom at the Fermi level.", "The resistivity times λ is 17.0 × 10⁻¹⁶ Ω m² along b, 17.1 at 13° from the normal to the bc plane and 26.7 at 13° from c, with a harmonic mean of 19.4."]}, "run_times": {"this_property": ["r²SCAN single point with band energies, 21 runs (12 atoms, 200 k-points): from 8 s (bands at 86 k-points) to 73 s (bands at 1,757 k-points) on 16 vCPUs (AMD EPYC), summing to 16 min.", "BoltzTraP2, band interpolation and Boltzmann transport, 4 runs (12 atoms, 5 bands): from 4 s (86 irreducible k-points) to 16 s (1,897 irreducible k-points) on 4 vCPUs (AMD EPYC), summing to 30 s.", "BoltzTraP2, band interpolation and Boltzmann transport, 2 runs (12 atoms, 5 bands): 70 s (5,538 irreducible k-points) and 15 min (15,806 irreducible k-points) on 32 vCPUs (Intel Xeon).", "Together these used 13 vCPU-hours."]}}